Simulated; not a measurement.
{"formula": "KN5", "space_group": "Pnma", "property": "electric field gradients and quadrupole couplings", "method": {"name": "r²SCAN", "program": "dft", "known_error": "In our tests on 74 crystals, 83 quadrupole couplings of various elements lay typically 10% from the measured ones, and within 25% four times in five, though small ones can be far off."}, "notes": ["The gradients are for atoms at rest. Vzz is the tensor's principal value of largest size. A coupling is the size of eQVzz/h, for the isotope's tabulated quadrupole moment Q (Stone, IAEA, INDC(NDS)-0833, 2021). A site's number counts its element's sites in the structure's order.", "The remaining notes are on the crystal's structure and ground state.", "One of its competing phases is an azide, and r²SCAN makes azides too stable beside N₂. So an azide can seem stable though the real one would release energy by giving off N₂.", "The gap in r²SCAN is typically 20 to 30% too narrow, by our tests."], "structure": {"cell": {"a": 7.902, "b": 6.351, "c": 7.333}, "sites": [["K", "4c", 0.0684, 0.25, 0.1545], ["N", "4c", 0.2254, 0.25, 0.5251], ["N", "8d", 0.0935, 0.1462, 0.7622], ["N", "8d", 0.1752, 0.0818, 0.6162]], "relaxed_in": "r²SCAN", "starting_structure": "a measured one from the Crystallography Open Database"}, "values": {"sites": {"K": {"Vzz_1e21_V_per_m2": 1.22, "asymmetry": 0.67, "isotope": "39K", "quadrupole_coupling_size_MHz": 1.78, "highest_NQR_line_MHz": 0.955}, "N1": {"Vzz_1e21_V_per_m2": -8.65, "asymmetry": 0.47, "Vzz_axis": "at 54° to its shortest bond (to N)", "isotope": "14N", "quadrupole_coupling_size_MHz": 4.28, "highest_NQR_line_MHz": 3.71}, "N2": {"Vzz_1e21_V_per_m2": -8.78, "asymmetry": 0.43, "Vzz_axis": "at 54° to its shortest bond (to N)", "isotope": "14N", "quadrupole_coupling_size_MHz": 4.34, "highest_NQR_line_MHz": 3.72}, "N3": {"Vzz_1e21_V_per_m2": -8.9, "asymmetry": 0.39, "Vzz_axis": "at 54° to its shortest bond (to N)", "isotope": "14N", "quadrupole_coupling_size_MHz": 4.4, "highest_NQR_line_MHz": 3.73}}}, "ground_state": {"method": "r²SCAN", "program": "dft", "energy_above_hull_meV_per_atom": 125, "magnetic_order": "none"}, "notes_on_the_results": {"notes": ["By Löwdin's projections, N1's p orbital along the axis of Vzz holds 1.49 electrons, and the two across it 1.08 each on average; N2's p orbital along the axis of Vzz holds 1.50 electrons, and the two across it 1.08 each on average; N3's p orbital along the axis of Vzz holds 1.49 electrons, and the two across it 1.07 each on average. These counts move charge from anions to cations, so they compare only between sites with like neighbours, and to about 0.03 electron. In our tests such counts followed large changes of a gradient, but not always those of about 10%."]}, "run_times": {"this_property": ["r²SCAN single point with electric field gradients (24 atoms, 120 k-points): 6 s on 16 vCPUs (AMD EPYC).", "r²SCAN single point (24 atoms, 120 k-points): 11 s on 16 vCPUs (AMD EPYC).", "Together these used 4.5 vCPU-minutes."]}}